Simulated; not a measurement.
{"formula": "Ag3Cd4", "space_group": "Immm", "property": "optical response and colour of a metal", "method": {"name": "r²SCAN", "program": "dft", "known_error": "In our tests on 21 metals, its reflectance near 633 nm missed the measured one by 4 percentage points in the median, but by 19 to 28 in copper, TiN and AuAl₂, and in an earlier test by 38 in VN."}, "notes": ["The spectrum is that of independent particles, without local fields or spin–orbit coupling. The free electrons' damping isn't calculated, but taken as 0.1 eV. The transitions between bands are smeared by 0.1 eV, and their lifetimes, which would smooth peaks and dips, are left out.", "A reflectance is a flat surface's at normal incidence, and the colour is that of its mirror reflection in daylight. They and ε are means over polarisations. The film is free-standing and has that mean ε, and the sunlight is AM1.5G. The sphere is far smaller than the wavelength, and a value for a range is a mean over photon energy. The dip is the lowest clear local minimum from 390 to 750 nm, and its place is only rough.", "r²SCAN puts the filled d bands of Ag too high, so any transitions from them begin too low, in a true metal by some tenths of an eV.", "The lowest plasmon is taken as the first energy at which ε₁ rises through zero with an ε₂ under 2, or under 5 if that zero is sharp. The strongest peak of energy loss can lie far higher."], "structure": {"cell": {"a": 3.207, "b": 3.683, "c": 22.577}, "sites": [["Ag", "2a", 0, 0, 0], ["Ag", "4i", 0, 0, 0.1404], ["Cd", "4i", 0, 0, 0.2894], ["Cd", "4i", 0, 0, 0.4299]], "relaxed_in": "r²SCAN", "starting_structure": "a calculated one from the Alexandria database"}, "values": {"unscreened_plasma_energy_of_free_electrons_eV": 8.85, "least_unscreened_plasma_energy_over_polarisations_eV": 8.63, "polarisation_of_plasmon_and_onset": "none, as they are those of the mean ε", "lowest_plasmon_eV": 7.64, "interband_onset_eV": null, "reflectance_percent": {"450 nm": 74, "550 nm": 71, "633 nm": 75, "650 nm": 75}, "permittivity_at_633_nm": {"ε1": -17, "ε2": 16}, "dip_in_reflectance": {"wavelength_nm": 520, "reflectance_percent": 70}, "interband_ε2": {"0.5 eV": 10, "0.75 eV": 3.7, "1 eV": 3.0, "1.25 eV": 8.8, "1.5 eV": 16, "2 eV": 15, "3 eV": 8.0, "5 eV": 1.7}, "plasmonic_quality_−ε1/ε2_at_633_nm": 1.1, "colour_CIELAB": {"L*": 88, "a*": 3, "b*": -1, "C*": 3}, "sunlight_absorbed_by_an_opaque_piece_percent": 19, "daylight_through_a_10_nm_film_percent": 24, "width_of_hyperbolic_range_eV": 0.0, "absorption_of_a_small_sphere_in_water_um2_per_um3": {"400 to 700 nm": 13, "700 to 1350 nm": 2.7}, "mean_interband_ε2_from_800_to_2500_nm": 7.2}, "ground_state": {"method": "r²SCAN", "program": "dft", "energy_above_hull_meV_per_atom": 15, "magnetic_order": "none"}, "notes_on_the_results": {"notes": ["The free electrons' plasma energy is 8.85 eV (8.9 along a, 9.0 along b and 8.6 along c). With the transitions between bands, the lowest plasmon lies at 7.64 eV, where the mean ε₁ rises through zero and ε₂, with the free electrons' part, is 1.5. By axis, the lowest plasmons are: 7.76 eV along a, 7.60 eV along b and 7.64 eV along c.", "Up to 8 eV, the mean ε₂ of the transitions between bands has a local peak of 16 at 1.7 eV. It is already over 1 at 0.3 eV, the lowest energy that is looked at, so no onset is given. A clear window, in which it stays under 1 just above the plasmon, is looked for only where the plasmon lies under 5 eV.", "Between 0.5 and 5 eV, a small sphere of it in water absorbs with its most prominent peak at 4.60 eV, where its cross-section for each volume is 307 μm² per μm³ and ε is −3.4 + 1.3i for the polarisation that absorbs most. The sphere's plasmon needs ε₁ near −3.5 and a small ε₂.", "From 7.60 eV to 7.75 eV, ε₁ is negative for one polarisation and positive for another. But to count as hyperbolic it has to be larger in size than ε₂ in both, and no such range is 0.05 eV wide. Within that stretch it comes nearest at 7.64 eV, where ε is −0.03 + 1.7i along a, 0.03 + 1.4i along b and 0.00 + 1.6i along c."]}, "run_times": {"this_property": ["r²SCAN single point with independent-particle optics (7 atoms, 480 k-points, 240-point k-mesh for the optics, 110 bands, k·p interpolation between the k-points): 3.0 min on 4 vCPUs (Intel Xeon)."]}}